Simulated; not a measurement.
{"formula": "SrCu2Al2", "space_group": "P4/nmm", "property": "optical response and colour of a metal", "method": {"name": "r²SCAN", "program": "dft", "known_error": "In our tests on 21 metals, its reflectance near 633 nm missed the measured one by 4 percentage points in the median, but by 19 to 28 in copper, TiN and AuAl₂, and in an earlier test by 38 in VN."}, "notes": ["The spectrum is that of independent particles, without local fields or spin–orbit coupling. The free electrons' damping isn't calculated, but taken as 0.1 eV. The transitions between bands are smeared by 0.1 eV, and their lifetimes, which would smooth peaks and dips, are left out.", "A reflectance is a flat surface's at normal incidence, and the colour is that of its mirror reflection in daylight. They and ε are means over polarisations. The film is free-standing and has that mean ε, and the sunlight is AM1.5G. The sphere is far smaller than the wavelength, and a value for a range is a mean over photon energy. The dip is the lowest clear local minimum from 390 to 750 nm, and its place is only rough.", "r²SCAN puts the filled d bands of Cu too high, so any transitions from them begin too low, in a true metal by some tenths of an eV.", "The lowest plasmon is taken as the first energy at which ε₁ rises through zero with an ε₂ under 2, or under 5 if that zero is sharp. The strongest peak of energy loss can lie far higher. Over 8 eV ε₁ often grazes zero, so the plasmon can be many eV wide, and another zero could have counted. Its energy hasn't been tested against measurement."], "caution": "The crystal's structure or ground state is in some doubt; see the notes after the results.", "values": {"unscreened_plasma_energy_of_free_electrons_eV": 5.4, "least_unscreened_plasma_energy_over_polarisations_eV": 4.46, "polarisation_of_plasmon_and_onset": "across c", "lowest_plasmon_eV": 12.62, "interband_onset_eV": null, "reflectance_percent": {"450 nm": 64, "550 nm": 65, "633 nm": 74, "650 nm": 73}, "permittivity_at_633_nm": {"ε1": -14, "ε2": 12}, "dip_in_reflectance": {"wavelength_nm": 520, "reflectance_percent": 61}, "interband_ε2": {"0.5 eV": 74, "0.75 eV": 45, "1 eV": 26, "1.25 eV": 25, "1.5 eV": 19, "2 eV": 11, "3 eV": 4.8, "5 eV": 5.0}, "plasmonic_quality_−ε1/ε2_at_633_nm": 1.2, "colour_CIELAB": {"L*": 85, "a*": 5, "b*": 4, "C*": 6}, "sunlight_absorbed_by_an_opaque_piece_percent": 29, "daylight_through_a_10_nm_film_percent": 38, "width_of_hyperbolic_range_eV": 0.0, "absorption_of_a_small_sphere_in_water_um2_per_um3": {"400 to 700 nm": 30, "700 to 1350 nm": 4.2}, "mean_interband_ε2_from_800_to_2500_nm": 33}, "structure": {"origin_choice": 2, "cell": {"a": 4.307, "c": 10.355}, "sites": [["Sr", "2c", 0.25, 0.25, 0.2464], ["Cu", "2a", 0.75, 0.25, 0], ["Cu", "2c", 0.25, 0.25, 0.6307], ["Al", "2b", 0.75, 0.25, 0.5], ["Al", "2c", 0.25, 0.25, 0.8845]], "relaxed_in": "r²SCAN", "starting_structure": "a calculated one from the Alexandria database"}, "ground_state": {"method": "r²SCAN", "program": "dft", "energy_above_hull_meV_per_atom": 83, "magnetic_order": "none"}, "notes_on_the_results": {"notes": ["The free electrons' plasma energy is 5.40 eV (5.8 across c and 4.5 along c). The plasmon is given for light polarised across c, where the crystal conducts best. With the transitions between bands, the lowest plasmon lies at 12.62 eV, where that polarisation's ε₁ rises through zero and ε₂, with the free electrons' part, is 0.60. By axis, the lowest plasmons are: none under 8 eV across c and 3.05 eV along c.", "Up to 8 eV, the mean ε₂ of the transitions between bands has a local peak of 7.4 at 4.4 eV. For light polarised across c, the ε₂ of the transitions between bands is already over 1 at 0.3 eV, the lowest energy that is looked at, so no onset is given. A clear window, in which it stays under 1 just above the plasmon, is looked for only where the plasmon lies under 5 eV.", "At 633 nm, depending on the polarisation, it reflects 73% across c and 76% along c, a contrast of 3 points.", "Between 0.5 and 5 eV, a small sphere of it in water absorbs with its most prominent peak at 2.85 eV, where its cross-section for each volume is 57 μm² per μm³ and ε is −2.7 + 2.6i for the polarisation that absorbs most. By 5 eV that cross-section has risen further, to 109. The sphere's plasmon needs ε₁ near −3.5 and a small ε₂.", "From 3.06 eV to 4.22 eV, ε₁ is negative for one polarisation and positive for another. But to count as hyperbolic it has to be larger in size than ε₂ in both, and no such range is 0.05 eV wide. Within that stretch it comes nearest at 3.20 eV, where ε is −3.5 + 6.0i across c and 2.1 + 4.0i along c.", "The remaining notes are on the crystal's structure and ground state.", "Another structure of this formula, one from OQMD in space group I4/mmm, lies 14 meV per atom below the crystal."]}, "run_times": {"this_property": ["r²SCAN single point with independent-particle optics (10 atoms, 294 k-points, 147-point k-mesh for the optics, 124 bands, k·p interpolation between the k-points): 90 s on 4 vCPUs (Intel Xeon)."]}}